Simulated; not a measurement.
{"formula": "Y6ScSe8", "space_group": "Fm-3m", "property": "phonon-limited electrical resistivity", "method": {"name": "Harmonic phonons and their coupling to the electrons by linear response in r²SCAN, without spin–orbit coupling, and then the Boltzmann equation, whose result our own script scales to the converged plasma energy", "program": "dft", "known_error": "In our tests it gave 0.35 to 1.6 times the measured resistivities of 37 compounds, and typically 0.85 times."}, "notes": ["Y and Sc are ordered here on sites with like surroundings, over which a real sample may mix them at random. The resistivity is the ordered model's. Scattering by disorder is left out, and can far outweigh the phonons', so the disordered alloy's may be many times higher.", "The mesh of phonons stands for a supercell 11 Å wide. The electrons' smearing of 0.4 eV, with which the phonons were calculated, can hide a weak charge-density wave. For the sums over the Fermi surface, the phonons and their coupling were interpolated onto a much denser mesh.", "The wire is a square one along an edge of the cubic cell, whose walls scatter every electron diffusely. Wires in other directions may differ: in our two tests on cubic metals, they gave up to 7% more in NiAl, and about twice as much in ReO₃.", "In our tests on 20 superconductors, λ in r²SCAN was typically 1.5 times the value inferred from experiment."], "structure": {"cell": {"a": 11.394}, "sites": [["Y", "24d", 0, 0.25, 0.25], ["Sc", "4a", 0, 0, 0], ["Se", "8c", 0.25, 0.25, 0.25], ["Se", "24e", 0.2451, 0, 0]], "relaxed_in": "r²SCAN+rVV10", "starting_structure": "a calculated one from the Alexandria database"}, "values": {"resistivity_300K_microohm_cm": 38, "resistivity_rise_300K_percent_per_K": 0.35, "resistivity_77K_microohm_cm": 7.0, "resistivity_of_8nm_wire_along_best_of_three_axes_300K_microohm_cm": 47, "current_weighted_mean_free_path_300K_nm": 5.2, "drude_lifetime_300K_fs": 7.3, "electronic_thermal_conductivity_by_wiedemann_franz_300K_W_per_m_K": 19, "plasma_energy_eV": 4.2, "root_mean_square_fermi_speed_1e6_m_per_s": 0.66, "states_of_both_spins_at_fermi_level_per_eV_per_atom": 0.39, "electron_phonon_coupling_lambda": 0.42, "transport_electron_phonon_coupling": 0.58, "phonon_energy_below_which_half_of_the_transport_coupling_lies_meV": 13, "phonon_energy_below_which_half_of_the_resistivity_at_77K_lies_meV": 12}, "ground_state": {"method": "r²SCAN+rVV10", "program": "dft", "energy_above_hull_meV_per_atom": 7, "magnetic_order": "none"}, "notes_on_the_results": {"notes": ["The values aren't for the structure given, but for the one to which it relaxes again in r²SCAN without dispersion forces, where its volume is 1.2% larger.", "In μΩ cm, the resistivity is 1207 times the transport coupling, λ_tr, over the square of the plasma energy in eV, times 0.97 for how fully 300 K excites the phonons, and times 0.98 for the rest: the current favours the states that scatter least, and the bands change within kT of the Fermi level. The rise with temperature and the value at 77 K are by Ziman's formula, which at 77 K lay 10 to 80% above the full Boltzmann equation in our tests.", "The mean free path isn't scaled to the converged plasma energy, and its convergence with the mesh for the Fermi surface wasn't checked. With an eighth of the points on the mesh for the Fermi surface, the resistivity comes out 2% lower, and the wire's differs by 2%. The full mesh's density of states is within 3% of the converged one. The phonons' own mesh wasn't refined. At q = (0.5, 0.5, 0.5) in the reciprocal axes of the cell that is given, where a distortion would double the primitive cell, the phonons are merely interpolated, so an instability there could be missed. Correcting the interpolated phonons on a finer mesh of k-points moves λ by an estimated 17%, so it is rougher than usual."]}, "run_times": {"this_property": ["r²SCAN single point, 2 runs (15 atoms): 10 s (3×3×3 k-mesh) and 32 s (6×6×6 k-mesh) on 4 vCPUs (Intel Xeon).", "r²SCAN relaxation (15 atoms, 5×5×5 k-mesh, 5 steps): 12 s on 16 vCPUs (Intel Xeon).", "r²SCAN DFPT electron–phonon coupling with its ground state, Boltzmann resistivity and Eliashberg equations (15 atoms, 108 k-points, 4-point q-mesh, 2,048-point fine k- and q-mesh): 62 min on 60 vCPUs (Intel Xeon).", "Together these used 62 vCPU-hours."]}}